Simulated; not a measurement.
{"formula": "ZnS", "space_group": "F-43m", "property": "the electronic and static permittivities, Born charges and optical vibrations at Γ", "method": {"name": "the dielectric response, starting from the crystal as relaxed in r²SCAN+D3", "program": "our DFT code", "run_in": "r²SCAN+D3", "as_run": ["Our DFT code calculated the response to a field and the vibrations at Γ by perturbation theory in r²SCAN+D3, for the relaxed crystal. The k-mesh may be coarse for the vibrations. It wasn't refined further, since a small error in their forces would change the static permittivity by under 4%."], "by_quantity": ["birefringence: r²SCAN+D3, of the electrons alone, at long wavelengths; in size", "refractive index: r²SCAN+D3, of the electrons alone, at long wavelengths"], "in_general": "Perturbation theory gives the electronic permittivity and, except in most magnets, the Born charges. Where it can't take the ground state's functional, another stands in. Harmonic vibrations give the ions' part. Against measurements, r²SCAN's electronic permittivity was typically 5% off (HSE06's 2%), at worst 31% high or 66% low, and the top frequency 3%. Across 120 crystals, r²SCAN's static permittivity was typically 4% off below 20, and 21% above. Our DFT code gives the electrons' response and force constants. A repeat uses VASP. Our own scripts take slopes where runs give only forces or Berry phases, impose symmetry and sum rules, find the modes, and apply Gonze and Lee's formulas."}, "caution": "Some of these results are doubtful; see the notes after them.", "structure": {"cell": {"a": 5.362}, "sites": [["Zn", "4a", 0, 0, 0], ["S", "4c", 0.25, 0.25, 0.25]], "relaxed_in": "r²SCAN+D3", "starting_structure": "a measured one from the Crystallography Open Database"}, "values": {"electronic_permittivity": 5.43, "static_permittivity": 8.3, "refractive_index": 2.331, "birefringence": 0, "lowest_optical_vibration_at_Γ_in_cm⁻¹": 281, "highest_vibration_at_Γ_without_the_longitudinal_shift_in_cm⁻¹": 281, "highest_vibration_at_Γ_with_the_longitudinal_shift_in_cm⁻¹": 348}, "notes_on_the_results": {"notes": ["Our DFT code calculated the response to a field and the vibrations at Γ by perturbation theory in r²SCAN+D3, for the relaxed crystal. The k-mesh may be coarse for the vibrations. It wasn't refined further, since a small error in their forces would change the static permittivity by under 4%.", "Electronic permittivity ε∞, with the ions held: 5.43. Well below the gap and above the vibrations, the mean gives a refractive index of 2.331.", "Born charges in e, as means over directions: Zn +1.97, S −1.97.", "Static permittivity, with the ions free and the cell held: 8.35. The ions' part comes from the vibration at 281 cm⁻¹, whose kinetic energy is 67% S and 33% Zn.", "Optical vibrations at Γ, without the longitudinal shift, in cm⁻¹: 281* (×3). Those marked * are infrared-active. With the field that a long polar wave brings, the highest frequency in any direction is 348 cm⁻¹."]}, "run_times": {"this_calculation": ["Our DFT code, r²SCAN+D3 DFPT Γ-point phonons, permittivity and Born charges with their ground state (2 atoms, 7×7×7 k-mesh, 8×8×8 k-mesh for the field's response in a reduced basis): 61 s on 4 vCPUs (Intel Xeon)."]}}